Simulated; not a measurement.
{"formula": "PdAgAu", "space_group": "C2", "property": "electric field gradients and quadrupole couplings", "method": {"name": "r²SCAN", "program": "our DFT code", "known_error": "These runs use's own PAW data, which differ from the ground state's."}, "notes": ["The gradients are for atoms at rest. Vzz is the tensor's principal value of largest size. A coupling is the size of eQVzz/h, for the isotope's tabulated quadrupole moment Q (Stone, IAEA, INDC(NDS)-0833, 2021). A site's number counts its element's sites in the structure's order.", "Spin–orbit coupling is left out, which can move the gradients at and beside Au. In our tests it moved some heavy elements' by next to nothing, and Bi's in Bi₂Se₃ by over half."], "structure": {"cell": {"a": 4.947, "b": 8.574, "c": 4.95, "beta": 109.79}, "sites": [["Pd", "2a", 0, 0, 0], ["Pd", "2a", 0, 0.335, 0], ["Ag", "2b", 0, 0.1688, 0.5], ["Ag", "2b", 0, 0.5012, 0.5], ["Au", "2a", 0, 0.6681, 0], ["Au", "2b", 0, 0.8379, 0.5]], "relaxed_in": "r²SCAN", "starting_structure": "a guess, made by putting other elements into another crystal's structure, and relaxing or resizing it with learned potentials"}, "values": {"sites": {"Pd1": {"Vzz_1e21_V_per_m2": 0.68, "asymmetry": 0.22, "isotope": "105Pd", "quadrupole_coupling_size_MHz": 10.8, "highest_NQR_line_MHz": 3.21}, "Pd2": {"Vzz_1e21_V_per_m2": 0.97, "asymmetry": 0.3, "isotope": "105Pd", "quadrupole_coupling_size_MHz": 15.6, "highest_NQR_line_MHz": 4.59}, "Ag1": {"Vzz_1e21_V_per_m2": -2.14, "asymmetry": 0.63}, "Ag2": {"Vzz_1e21_V_per_m2": -2.27, "asymmetry": 0.47}, "Au1": {"Vzz_1e21_V_per_m2": 6.69, "asymmetry": 0.06, "Vzz_axis": "at 27° to its shortest bond (to Ag)", "isotope": "197Au", "quadrupole_coupling_size_MHz": 88.5, "highest_NQR_line_MHz": 44.3}, "Au2": {"Vzz_1e21_V_per_m2": -7.75, "asymmetry": 0.19, "Vzz_axis": "at 38° to its shortest bond (to Pd)", "isotope": "197Au", "quadrupole_coupling_size_MHz": 103, "highest_NQR_line_MHz": 51.6}}}, "ground_state": {"method": "r²SCAN", "program": "our DFT code", "energy_above_hull_meV_per_atom": 0, "magnetic_order": "none"}, "notes_on_the_results": {"notes": ["By Löwdin's projections in our DFT code, Au1's d orbitals hold 9.75 electrons, and dxy + dx²−y² − (dxz + dyz)/2 − dz² is −0.01, with z along the axis of Vzz; Au2's d orbitals hold 9.78 electrons, and dxy + dx²−y² − (dxz + dyz)/2 − dz² is +0.02, with z along the axis of Vzz. These counts move charge from anions to cations, so they compare only between sites with like neighbours, and to about 0.03 electron. A positive imbalance makes Vzz more positive, but uneven p orbitals, which aren't counted, often outweigh it.", "The gradient at Pd1 and Pd2 is what is left of large parts that cancel. In our repeats of gradients over 0.3 × 10²¹ V/m² that passed our other checks, our DFT code's and VASP's sizes differed by over a quarter at 3 of 36 sites of Pd.", "The gradient at Au1 and Au2 is less sure than the known error says. Those of linear gold(I) were 11 to 38% too small, and those of square-planar gold(III) up to 1.9 mm/s off, most of all where the measured one is near zero.", "At Pd1, Pd2, Ag1 and Ag2, a coarser mesh of k-points may change the gradient by up to a quarter, or by 0.04 × 10²¹ V/m² where it is small."]}, "run_times": {"this_property": ["Our DFT code, r²SCAN single point with electric field gradients (6 atoms, 4,624 k-points): 35 s on 16 vCPUs (Intel Xeon).", "Our DFT code, r²SCAN single point with electric field gradients on a coarser k-mesh as a check (6 atoms, 13×13×13 k-mesh): 2.5 min on 4 vCPUs (Intel Xeon).", "Our DFT code, r²SCAN single point (6 atoms, 10×10×10 k-mesh): 1.7 min on 4 vCPUs (AMD EPYC).", "Together these used 26 vCPU-minutes."]}}